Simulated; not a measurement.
{"formula": "GdMn12", "space_group": "Imm2", "property": "magnetic ground state among collinear orders", "method": {"name": "r²SCAN", "program": "dft", "known_error": "On metals of V to Ni other than oxides and halides in our tests, it told rightly whether a magnet has a net moment or is an antiferromagnet in 82 of 96, made strong magnets' net moments 14% too large on average, and gave moments to 13 of 22 that have no magnetic order. Its competing phases and elements may have used one too. Put on one zero, their energies agreed within 0.13 meV per atom in nine of ten, but about one magnetic run in fifty ended in another state."}, "notes": ["The moments are spins alone, and a site's is that within a sphere whose radius is about 0.4 of its atom's shortest bond.", "A label such as Mn5 counts that element's sites, in the structure's order.", "Plain r²SCAN's moments in the antiferromagnetic metals that we tested were about right where the measured ones are large, but 1 to 2 μB too high where those are about 2 μB or less. Plain r²SCAN also gives moments, small or large, to many metals that have no magnetic order.", "r²SCAN's large moments on Mn made several metals' volumes over 5% too large in our tests."], "caution": "Some of these results are doubtful; see the notes after them.", "values": {"magnetic_order": "antiferromagnetic", "kind_of_order_is_decided_in_this_method": true, "net_moment_μB_per_formula_unit": 0.0, "site_moments_μB": {"Gd": [7.13, -7.13], "Mn5": [3.46, -3.46], "Mn2": [3.79, -3.79], "Mn4": [3.8, -3.8], "Mn1": [3.69, -3.69], "Mn3": [3.7, -3.7]}, "list_of_orders": [{"order": "spins opposed in 1/3 of the Mn–Mn pairs at 2.56 Å and all at 2.58 Å", "energy_meV_per_magnetic_atom": -329}, {"order": "spins opposed in half of the Mn–Mn pairs at 2.56 Å and 3/4 at 2.58 Å", "energy_meV_per_magnetic_atom": -313}, {"order": "the ground state's order (spins opposed in 2/3 of the Mn–Mn pairs at 2.56 Å and half at 2.58 Å)", "energy_meV_per_magnetic_atom": -309}, {"order": "spins opposed in 2/3 of the Mn–Mn pairs at 2.56 Å and 3/4 at 2.58 Å", "energy_meV_per_magnetic_atom": -305}, {"order": "Gd opposed to Mn", "energy_meV_per_magnetic_atom": -58}, {"order": "parallel spins", "energy_meV_per_magnetic_atom": 0}]}, "structure": {"cell": {"a": 9.089, "b": 9.099, "c": 5.05}, "sites": [["Gd", "2a", 0, 0, 0], ["Mn", "4c", 0.2263, 0, 0.4693], ["Mn", "4c", 0.3523, 0, 0.9584], ["Mn", "4d", 0, 0.2267, 0.5248], ["Mn", "4d", 0, 0.3523, 0.0325], ["Mn", "8e", 0.2468, 0.2551, 0.7439]], "relaxed_in": "r²SCAN", "starting_structure": "a measured one from the Crystallography Open Database"}, "ground_state": {"method": "r²SCAN", "program": "dft", "energy_above_hull_meV_per_atom": 19}, "notes_on_the_results": {"notes": ["By their coarse meshes of k-points, the list's energies can be several meV off.", "Its volume ends 17% larger than in the measured structure from which it began, which is beyond the usual error.", "The crystal's structure is within 0.1 Å of space group I-4m2.", "The crystal's relaxation began in space group I4/mmm with 13 atoms in the primitive cell, and didn't keep that symmetry.", "Mn spins are opposed in all of the Mn1–Mn5 pairs at 2.51 Å and in all of the Mn3–Mn5 pairs at 2.51 Å. Gd spins are parallel out to 5.05 Å, and opposed in all of the Gd–Gd pairs at 6.91 Å and in none at 9.09 Å.", "This is the lowest state found from 81 collinear starts. The list's distances and energies, per Gd or Mn atom, are from rougher runs with fewer k-points, on one structure from earlier in the search, far from the final one. With the two compared states relaxed and with the full k-points, this state lies 316 meV per Gd or Mn atom below parallel spins. The order that is lowest in the list ends 28 meV per Gd or Mn atom above this one. The list leaves out further states, from −304 up.", "By our own fit to the orders' energies, the couplings compete. So a non-collinear order, which this search leaves out, may be lower."]}}